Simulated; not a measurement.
{"formula": "Ba(BF4)2", "space_group": "C2/m", "property": "point defect", "of": {"defect": "interstitial H"}, "method": {"name": "HSE06 supercell at one k-point, with the atoms held where r²SCAN left them after a search in PBEsol, and corrected for its size", "program": "VASP 6.6.1, with our DFT code for the band gap and the permittivities, and pydefect 0.10.1 for the correction", "known_error": "Hydrogen's levels were 0.09 eV from measured ones on average in eight semiconductors, though in wide gaps it came out deep where a shallow state is also seen."}, "notes": ["Charges from +1 to −1 were calculated, in a supercell of 55 atoms whose images lie 9.5 Å apart. There, at one mean-value k-point, away from Γ, VASP relaxed eleven defect structures with PBEsol, and then, with r²SCAN, the best at each charge that the defect held. A relaxation stops, often at its first step in the second functional, once it is predicted to gain under 4 meV more in the first or 8 meV in the second, and that gain is counted. One that runs out of steps may have up to 50 meV left. The size correction (after Kumagai and Oba) uses a static permittivity of 5.1 to 7.6 by axis.", "Only its likeliest places were calculated, so a lower one may have been missed. Only the nearest neighbours are listed, so longer bonds may be left out.", "The remaining notes are on the crystal's structure and ground state.", "The gap of a halide in r²SCAN is typically 25 to 35% too narrow, by our tests."], "caution": "Some of these results are doubtful; see the notes after them.", "structure": {"cell": {"a": 12.531, "b": 5.024, "c": 4.746, "beta": 111.95}, "sites": [["Ba", "2a", 0, 0, 0], ["B", "4i", 0.3481, 0, 0.2873], ["F", "4i", 0.2293, 0, 0.1421], ["F", "4i", 0.4004, 0, 0.0686], ["F", "8j", 0.1153, 0.2711, 0.5345]], "relaxed_in": "r²SCAN", "starting_structure": "a measured one from the Crystallography Open Database"}, "values": {"host_band_gap_eV": 10.63, "stable_charges": [1, -1], "transition_levels": [{"charges": "+1/-1", "above_valence_band_eV": 6.28, "below_conduction_band_eV": 4.34}]}, "ground_state": {"method": "r²SCAN", "program": "our DFT code", "energy_above_hull_meV_per_atom": 0, "magnetic_order": "none"}, "notes_on_the_results": {"notes": ["VASP then ran HSE06 on three of the defect's structures and on the perfect cell, with the atoms held. Those are the states that were stable in r²SCAN or might become so, and the hybrid hasn't tested any other charge. The valence-band top is the perfect cell's highest level, moved by r²SCAN's step from its k-point to the true top, and the gap of 10.6 eV is HSE06's by our DFT code.", "As the Fermi level rises through the gap, the defect's charge goes from +1 to −1. (+1/−1) lies 6.28 eV above the valence-band top and 4.34 eV below the conduction-band bottom. It takes more than one electron at once (negative U), and there the charge 0 lies 0.66 eV higher.", "Counting from the valence-band top, the study from r²SCAN's energies, in the same gap, has (+1/−1) at 6.20 eV.", "At a charge of +1, it has 2 F at 1.14 to 1.17 Å. At a charge of −1, it has 1 B at 1.18 Å, and one B atom has moved 0.8 Å towards it.", "At a charge of −1 at least one starting structure didn't settle, or rearranged the whole cell, and is left out.", "HSE06 often makes so wide a gap too narrow, by a few tenths of an eV or, in the widest, by over 2 eV, so levels may lie further from one edge or both than is given, and one just inside the true gap may be missed."]}, "run_times": {"this_property": ["Our DFT code, r²SCAN single point (11 atoms, 64 k-points): 7 s on 4 vCPUs (AMD EPYC).", "Our DFT code, HSE06 single point with band energies (11 atoms, 32 k-points, bands at 1 k-point): 20 s on 16 vCPUs (AMD EPYC).", "Our DFT code, r²SCAN single point with band energies (11 atoms, 147 k-points, bands at 4 k-points): 12 s on 4 vCPUs (AMD EPYC).", "Our DFT code, r²SCAN DFPT Γ-point phonons, permittivity and Born charges with their ground state (11 atoms, 64 k-points, further k-points of its own for the field's response): 14 s on 16 vCPUs (AMD EPYC).", "pydefect, finite-size charge corrections, 13 runs: 2 to 3 s each on 4 vCPUs, summing to 32 s.", "Its runs, timed or not, include those on the perfect crystal, and the semilocal search for the defect's structures."]}}